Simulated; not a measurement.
{"formula": "K2TlUCl6", "space_group": "C2/m", "property": "refractive index and optical absorption", "method": {"name": "r²SCAN+U by independent particles, moved to HSE06's gap, without excitons, local fields, phonons or spin–orbit coupling", "program": "dft", "known_error": "We have no test on magnets, and in our tests on 54 other crystals with direct gaps over 1.2 eV, it missed the refractive index measured below the gap by 3% on average."}, "notes": ["In a magnet one shift for all transitions is crude, and those within an ion's own shell, which colour many such crystals, are missing. With Tl and uranium, spin–orbit coupling could lower the edge by anything from almost nothing to about 1.2 eV, and no value from this spectrum is corrected for that. If p, d or f levels of Tl and uranium form a band edge, spin–orbit coupling mixes them, which can brighten a weak or forbidden transition, though not one that parity forbids, and can shrink the spread between polarisations. r²SCAN+U misplaces the f levels of uranium, so the transitions from or to them are unreliable.", "Spin–orbit coupling, which is left out, splits a partly filled f shell, and may change the gap and this spectrum markedly.", "The onsets share the error of HSE06's gap. We have no test on such magnets, and in our tests on four magnetic dioxides of actinides HSE06 missed the measured gap by 0.3 eV on average.", "Coordinates of k are in the reciprocal axes of the conventional cell.", "The remaining notes are on the crystal's structure and ground state.", "The ground state's moments on uranium are the spins alone, without the orbital moments that spin–orbit coupling brings. The real moments on uranium, and their order, may be quite different, or they may vanish.", "In our tests on UO₂, CeO₂ and CeF₃, the gap in r²SCAN+U was about 1 to 3 eV too narrow (against the measured gaps in Chen and Kaltsoyannis, J. Phys. Chem. C 126, 11426, 2022; Lukens et al., Chemical Science, 2023; and Itoh et al., Journal of Luminescence, 2009).", "With spin–orbit coupling a gap in r²SCAN+U is usually too narrow, so it needn't be nearer the real one than the gap without.", "r²SCAN+U can choose the wrong magnetic order, or give one to a crystal that really has none."], "caution": "The crystal's structure or ground state is in some doubt; see the notes after the results.", "structure": {"cell": {"a": 13.419, "b": 7.933, "c": 7.913, "beta": 124.02}, "sites": [["K", "4i", 0.2486, 0, 0.7114], ["Tl", "2a", 0, 0, 0], ["U", "2d", 0, 0.5, 0.5], ["Cl", "4i", 0.2765, 0, 0.1314], ["Cl", "8j", 0.0816, 0.2587, 0.3523]], "relaxed_in": "r²SCAN+U (U = 1 eV on uranium)", "starting_structure": "a calculated one from the Alexandria database"}, "values": {"refractive_index_at_long_wavelengths": 1.7, "electronic_permittivity": 2.9, "refractive_index_at_589_nm": 1.75, "refractive_index_at_589_nm_by_polarisation": {"at 20° from a": 1.74, "along b": 1.75, "at 14° from c": 1.76}, "birefringence_at_long_wavelengths": 0.016, "birefringence_at_589_nm": 0.02, "abbe_number": 16, "onset_of_direct_absorption_at_1_per_μm_eV": 3.02, "onset_above_band_gap_eV": 0.09, "onset_of_direct_absorption_at_10_per_μm_eV": 3.57, "direct_absorption_at_589_nm_per_μm": 0, "efficiency_of_an_ideal_solar_cell_0.5_μm_thick_by_direct_absorption_percent": 4.4}, "ground_state": {"method": "r²SCAN+U", "program": "dft", "energy_above_hull_meV_per_atom": 63, "magnetic_order": "ferromagnetic", "kind_of_order_is_decided_in_this_method": false}, "notes_on_the_results": {"notes": ["Every transition is moved up by 0.65 eV, which makes the least direct gap 2.93 eV, as in HSE06. That is also its band gap.", "The transition across r²SCAN+U's least direct gap, at the zone-boundary point k = (0, 0, 0.5), is weak: its Kane energy 2|p|²/m is 0.01 eV, as a mean over polarisations. The first transition at that point whose mean Kane energy is 1 eV or more lies 2.74 eV higher.", "Some polarisation reaches 1 per μm at 2.98 eV, and at 3.06 eV all of them do, a spread of 0.08 eV. The first polarisation lies at 5° from c and the last nearly perpendicular to the bc plane, 88° apart.", "Up to 10 eV, the mean ε₂, smoothed by 0.1 eV, has peaks of 0.87 at 3.6 eV, 2.2 at 6.2 eV and 3.9 at 7.1 eV.", "Sunlight (AM1.5G) offers 2.3 mA/cm² above the band gap of 2.93 eV, of which a film 500 nm thick on a mirror, with no reflection at its front, absorbs 1.8. With only the radiative loss of a perfect absorber with that gap, a film's efficiency would be 4.4%.", "The remaining notes are on the crystal's structure and ground state.", "The magnetic order is undecided, since the lowest states are too close to rank with confidence. The spins lie 7.8 Å or more apart and hardly couple, so they would be paramagnetic at all but the lowest temperatures.", "The gap depends on the order: in r²SCAN+U and on the same k-points, another state, with opposed spins and no net moment, has a gap that is 0.12 eV wider."]}, "run_times": {"this_property": ["HSE06 single point with band energies, 2 runs (10 atoms, 3×3×3 k-mesh, bands at 7 k-points, spin-polarised): 3.1 to 6.6 min each on 16 vCPUs (Intel Xeon).", "PBEsol+U single point, 2 runs (10 atoms, 2×2×2 k-mesh, spin-polarised): 12 to 37 s each on 4 vCPUs (Intel Xeon).", "PBEsol+U search for the lowest filling of the orbitals (10 atoms, 2×2×2 k-mesh, spin-polarised, light settings): 23 s on 4 vCPUs (Intel Xeon).", "r²SCAN+U single point with independent-particle optics, 2 runs (10 atoms, 128 k-points, spin-polarised): 68 s (1 k-point for the optics, 33 empty bands) and 6.5 min (72 empty bands, k·p interpolation between the k-points) on 16 vCPUs (Intel Xeon).", "Together these used 4.7 vCPU-hours."]}}